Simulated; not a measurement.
{"formula": "Y4Te3Se2S2", "space_group": "C2/m", "property": "Seebeck coefficient against doping and temperature", "of": {"carriers": "electrons"}, "method": {"name": "Boltzmann equation at a constant relaxation time, on r²SCAN's bands with spin–orbit coupling and without rVV10", "program": "The DFT code and BoltzTraP2 26.3.1", "known_error": "In our only tests with gaps over 1 eV in r²SCAN, on three oxides and TiCoSb, whose gaps reach 2.2 eV, it fell short of all 14 measured coefficients, typically by a third."}, "notes": ["BoltzTraP2 interpolated the bands from 534 k-points that symmetry leaves distinct, and misses further points near the edges by about 1 meV.", "Each mass is that of one parabolic band with as many electrons and the same conductivity or Seebeck coefficient.", "While one sign of carrier conducts, the coefficient depends on how the relaxation time changes with energy, and not on its length. The second set of values has scattering in proportion to the density of states, which in doped crystals missed measurements by more, nearly always falling short, and sometimes had the wrong sign.", "The highest power factor is sought among the dopings of 10¹⁷ to 10²¹ per cm³ that give the coefficient the carriers' own sign, and leave the Fermi level within 0.5 eV of the gap.", "Doping only moves the Fermi level in the static crystal's bands, which is crude at 10²¹ per cm³. Phonon drag and polarons are left out, and whether the crystal can be so doped or so heated isn't calculated.", "The remaining notes are on the crystal's structure and ground state.", "The gap in r²SCAN+rVV10 is typically 20 to 30% too narrow, by our tests."], "caution": "Some of these results are doubtful; see the notes after them.", "values": {"net_doping_per_cm3": [1e+18, 1e+19, 1e+20, 1e+21], "seebeck_coefficient_microvolt_per_K": {"300 K": [-509, -315, -160, -70], "600 K": [-651, -454, -268, -101], "900 K": [-704, -506, -311, -120]}, "seebeck_coefficient_with_scattering_by_density_of_states_microvolt_per_K": {"300 K": [-429, -236, -73, -71], "600 K": [-549, -353, -173, -89], "900 K": [-630, -433, -244, -105]}, "seebeck_coefficient_by_axis_microvolt_per_K": {"best conducting": {"300 K": [-513, -320, -165, -73], "600 K": [-658, -460, -274, -102], "900 K": [-707, -509, -313, -118]}, "second": {"300 K": [-477, -282, -108, 16], "600 K": [-568, -370, -179, -22], "900 K": [-619, -424, -229, -214]}, "third": {"300 K": [-483, -289, -120, -14], "600 K": [-597, -400, -215, -114], "900 K": [-702, -508, -321, -64]}}, "conductivity_over_relaxation_time_1e18_per_ohm_m_s": {"300 K": [0.057, 0.57, 5.3, 43], "600 K": [0.049, 0.48, 4.7, 40], "900 K": [0.043, 0.43, 4.2, 37]}, "conductivity_over_relaxation_time_by_axis_1e18_per_ohm_m_s": {"best conducting": {"300 K": [0.15, 1.5, 14, 130], "600 K": [0.13, 1.3, 13, 120], "900 K": [0.12, 1.2, 12, 110]}, "second": {"300 K": [0.014, 0.14, 1.1, 2.3], "600 K": [0.0075, 0.074, 0.62, 2.1], "900 K": [0.0045, 0.044, 0.4, 2.7]}, "third": {"300 K": [0.0076, 0.075, 0.61, 1.8], "600 K": [0.0046, 0.045, 0.39, 2.0], "900 K": [0.0035, 0.034, 0.33, 1.9]}}, "undoped_seebeck_coefficient_microvolt_per_K": {"900 K": -661}, "undoped_seebeck_coefficient_with_scattering_by_density_of_states_microvolt_per_K": {"900 K": -862}, "undoped_seebeck_coefficient_by_axis_microvolt_per_K": {"best conducting": {"900 K": -913}, "second": {"900 K": 470}, "third": {"900 K": 528}}, "undoped_conductivity_over_relaxation_time_1e18_per_ohm_m_s": {"900 K": 0.0012}, "undoped_conductivity_over_relaxation_time_by_axis_1e18_per_ohm_m_s": {"best conducting": {"900 K": 0.003}, "second": {"900 K": 0.00034}, "third": {"900 K": 0.0003}}, "undoped_carriers_of_each_sign_per_cm3": {"900 K": 2.3e+16}, "fermi_level_above_the_conduction_band_bottom_eV": {"300 K": [-0.08, -0.02, 0.06, 0.19], "600 K": [-0.24, -0.12, 0.01, 0.19], "900 K": [-0.43, -0.25, -0.06, 0.17]}, "conductivity_mass_in_electron_masses": {"300 K": [0.49, 0.5, 0.53, 0.65], "600 K": [0.58, 0.58, 0.6, 0.7], "900 K": [0.66, 0.66, 0.67, 0.76]}, "seebeck_mass_in_electron_masses": {"300 K": [1.1, 1.2, 1.4, 2.4], "600 K": [1.7, 1.7, 1.8, 1.8], "900 K": [1.7, 1.7, 1.7, 1.5]}, "highest_power_factor_over_relaxation_time_1e10_W_per_m_K2_s": {"300 K": 28, "600 K": 51, "900 K": 63}, "doping_at_that_power_factor_per_cm3": {"300 K": 6e+20, "600 K": 5e+20, "900 K": 5e+20}, "seebeck_coefficient_at_that_power_factor_microvolt_per_K": {"300 K": -102, "600 K": -153, "900 K": -178}, "gap_of_these_bands_eV": 1.57}, "structure": {"cell": {"a": 6.864, "b": 13.905, "c": 6.795, "beta": 104.4}, "sites": [["Y", "8j", 0.2355, 0.3406, 0.7526], ["Te", "2a", 0, 0, 0], ["Te", "4i", 0.3761, 0, 0.6346], ["Se", "4h", 0, 0.2037, 0.5], ["S", "4g", 0, 0.2817, 0]], "relaxed_in": "r²SCAN+rVV10", "starting_structure": "a calculated one, made by putting other elements into a structure from the Materials Project or the Crystallography Open Database and relaxing it with the learned potential PET-OMat"}, "ground_state": {"method": "r²SCAN+rVV10", "program": "dft", "energy_above_hull_meV_per_atom": 13, "magnetic_order": "none"}, "notes_on_the_results": {"notes": ["The bands have a gap of 1.57 eV, against a gap of 1.64 eV without spin–orbit coupling.", "Within 0.3 eV of their bottom, the conduction bands have minima at the zone-boundary point k = (0, 0, 0.5) (one valley) and at the zone-boundary point k = (0.5, 0.5, 0) (one valley, 0.15 eV higher). Here k is in the reciprocal axes of the conventional cell. Valleys with a barrier of under 15 meV between them count as one.", "The undoped values hang on the gap, and the coefficient above all on the assumption that electrons and holes have the same relaxation time. At 900 K they hold only for a perfect crystal, since a real one's defects can outnumber so few carriers. At 900 K the coefficient can be tens of μV/K off, since the sums count no state over 18 kT from the Fermi level. At 300 and 600 K the gap is too wide for the sums to give them.", "The values without an axis are for grains of all orientations side by side. In so low a symmetry the axes are the conductivity's principal ones, which are found anew at each doping and temperature. It can conduct under 5% as well along the second and along the third as it does at best, so the coefficient there is of little use."]}, "run_times": {"this_property": ["r²SCAN single point, 2 runs (11 atoms): 15 s (36 k-points) and 22 s (135 k-points) on 4 vCPUs (AMD EPYC).", "r²SCAN single point with band energies (11 atoms, 36 k-points, bands at 81 k-points): 11 s on 16 vCPUs (AMD EPYC).", "r²SCAN single point with band energies (11 atoms, 36 k-points, bands at 14 k-points): 12 s on 4 vCPUs (AMD EPYC).", "r²SCAN+SOC single point with band energies, 3 runs (11 atoms, 36 k-points): from 32 s (bands at 46 k-points) to 84 s (bands at 270 k-points) on 16 vCPUs, summing to 3.2 min.", "BoltzTraP2, band interpolation and Boltzmann transport (11 atoms, 9 bands, 534 irreducible k-points): 4 s on 4 vCPUs (AMD EPYC).", "BoltzTraP2, band interpolation and search for valleys (11 atoms, 9 bands, 534 irreducible k-points): 3 s on 4 vCPUs (AMD EPYC).", "Together these used 58 vCPU-minutes."]}}